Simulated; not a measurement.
{"series": "Interstitial B at the dislocations of diamond", "what_changes": "the dislocation", "about": "These values are gathered from the members' own records, and the series may have further members that aren't given here. A pair of members is compared in the methods that have both. The methods disagree on it if two put it in opposite orders, each by more than any stated margin, and it's otherwise too close to tell if one is within that margin. Signs are counted likewise. A percentage is null where the mean size is within the margin. Agreement between methods doesn't show that they're right.", "quantities": [{"quantity": "the binding energy at the best place found, with the Fermi level at mid-gap unless a note says otherwise, in eV (positive for attraction)", "methods_and_checks": ["Plane-wave PAW DFT, on periodic arrays of dislocations 1 to 4 nm apart. r²SCAN relaxed the structures, and the other methods are single points. This kind of calculation missed its small check against measurements. In Si, r²SCAN binds neutral O 44% and neutral B 90% more strongly than measured, and neutral Au 53% more weakly, though measurements average over sites. A weaker check of sites, mostly against images of nitride alloys, passed with 9 of 10: in eight cases in GaN, AlN and diamond (four from one experiment) r²SCAN puts the solute on the observed side of the core, as its size alone would, and in GaN it picks the dislocation that gathers more Al, but not the one that gathers more Mg. Binding energies in other hosts, and the charge levels, are unchecked."], "members": [{"member": "30° Shockley partial", "note": "Its charge is 0 at the core and −1 in the perfect crystal. Its record lists doubts.", "r²SCAN": 6.47, "HSE06": 6.6, "dielectric-dependent r²SCAN hybrid": 6.53}, {"member": "90° Shockley partial (double period)", "note": "Its charge is −1 at the core and −1 in the perfect crystal.", "r²SCAN": 7.42, "HSE06": 7.41, "dielectric-dependent r²SCAN hybrid": 7.54}, {"member": "Frank partial of interstitial type", "note": "Its charge is −1 at the core and −1 in the perfect crystal. Its record lists doubts.", "r²SCAN": 8.2, "HSE06": 8.33, "dielectric-dependent r²SCAN hybrid": 8.44}, {"member": "perfect 60° dislocation (glide set)", "note": "Its charge is −1 at the core and −1 in the perfect crystal.", "r²SCAN": 9.03, "HSE06": 9.1, "dielectric-dependent r²SCAN hybrid": 9.24}, {"member": "Lomer edge dislocation", "note": "Its charge is −1 at the core and −1 in the perfect crystal. Its record lists doubts.", "r²SCAN": 7.61, "HSE06": 7.73, "dielectric-dependent r²SCAN hybrid": 7.81}], "agreement": {"margin": 0.03, "all methods": {"on_each_member's_sign": {"agree": 5, "disagree": 0}, "on_each_pair's_order": {"agree": 10, "disagree": 0}}, "HSE06 against r²SCAN": {"on_each_member's_sign": {"agree": 5, "disagree": 0}, "on_each_pair's_order": {"agree": 10, "disagree": 0}, "mean_difference": 0.088, "mean_absolute_difference_as_percent_of_the_mean_size": 1.2, "mean_absolute_difference_in_changes_between_members_as_percent_of_their_mean_size": 5.8}, "dielectric-dependent r²SCAN hybrid against r²SCAN": {"on_each_member's_sign": {"agree": 5, "disagree": 0}, "on_each_pair's_order": {"agree": 10, "disagree": 0}, "mean_difference": 0.166, "mean_absolute_difference_as_percent_of_the_mean_size": 2.1, "mean_absolute_difference_in_changes_between_members_as_percent_of_their_mean_size": 7.6}}}]}